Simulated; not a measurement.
{"formula": "Rb2Sr(CO3)2", "space_group": "R-3m", "property": "relaxed structure and formation energy", "method": {"name": "r²SCAN", "program": "dft", "known_error": "On oxides and halides in our tests, it missed measured formation enthalpies by 0.07 eV per atom and volumes by 1% on average. Its competing phases and elements may have used any of our builds. Put on one zero, their energies agreed within 0.13 meV per atom in nine of ten, but about one magnetic run in fifty ended in another state."}, "notes": ["A learned potential took the relaxation's first steps, and DFT finished it. No distortion of lower symmetry was looked for, except any that an order of spins or orbitals brings, so the crystal may be unstable against one.", "The hull is built from a list of measured and predicted phases of these elements, in the same method. Most of those were relaxed by a learned potential and then loosely by DFT, which in a few left the potential's cell as it was.", "Our list of phases has no other structure of this formula, so none was compared.", "The gap in r²SCAN is typically 20 to 30% too narrow, by our tests."], "structure": {"cell": {"a": 5.603, "c": 19.216}, "sites": [["Rb", "6c", 0, 0, 0.2073], ["Sr", "3a", 0, 0, 0], ["C", "6c", 0, 0, 0.4131], ["O", "18h", 0.1329, 0.8671, 0.5867]], "relaxed_in": "r²SCAN", "before_relaxation": {"source": "a calculated one, made by putting other elements into a structure from the Materials Project or the Crystallography Open Database and relaxing it with the learned potential PET-OMat", "space_group": "R-3m", "cell": {"a": 5.643, "c": 20.106}, "sites": [["Rb", "6c", 0, 0, 0.209], ["Sr", "3a", 0, 0, 0], ["C", "6c", 0, 0, 0.4105], ["O", "18h", 0.1334, 0.8666, 0.5892]]}}, "values": {"formation_energy_eV_per_atom": -2.143, "energy_above_hull_meV_per_atom": 5, "cohesive_energy_eV_per_atom": 5.38, "band_gap_eV": 4.77, "gap_is_direct": true, "least_direct_gap_eV": 4.77, "density_g_per_cm3": 3.61, "volume_Å3_per_atom": 15.83, "magnetic_order": "none", "dimensions_of_bonding": 3, "is_polar": false, "nearest_neighbours_Å": {"C–O": 1.29, "Sr–O": 2.48, "Rb–O": 2.96}, "neighbours": {"Rb": "9 O (6 at 2.96 and 3 at 3.13 Å)", "Sr": "6 O at 2.48 Å [SrO₆ octahedron, angles 86 to 94°]", "C": "3 O at 1.29 Å", "O": "1 C at 1.29 Å, 1 Sr at 2.48 Å and 3 Rb (2 at 2.96 and 1 at 3.13 Å)"}, "shortest_distances_of_other_pairs_Å": {"Rb–C": 3.35, "Rb–Rb": 3.59, "Rb–Sr": 3.98}, "lowest_mixture_of_other_formulas": [{"formula": "Rb2CO3", "space_group": "P2_1/c", "share_of_atoms": 0.545, "formation_energy_eV_per_atom": -1.885, "structure_is_from": "the Materials Project"}, {"formula": "SrCO3", "space_group": "Pnma", "share_of_atoms": 0.455, "formation_energy_eV_per_atom": -2.464, "structure_is_from": "the Materials Project"}], "energy_above_that_mixture_meV_per_atom": 5}, "notes_on_the_results": {"notes": ["Through its 6 O, Sr shares corners with 6 C. Through its 3 O, C shares corners with 3 Sr. That count leaves out Rb.", "The formation energy is relative to bcc Rb, fcc Sr (ferromagnetic in r²SCAN, unlike the real metal; the moments lower that metal by about 8 meV per Sr atom), graphite and O₂ molecules.", "No moments survive from a start with parallel spins.", "The band gap is direct, at Γ."]}, "run_times": {"relaxation_and_ground_state": ["r²SCAN single point, 2 runs (11 atoms): 5 s (4×4×4 k-mesh, spin-polarised) and 11 s (245 k-points) on 4 vCPUs.", "r²SCAN relaxation (11 atoms, 4×4×4 k-mesh, 5 steps): 6 s on 4 vCPUs (AMD EPYC 9R45).", "r²SCAN single point with band energies, 2 runs (11 atoms, 4×4×4 k-mesh): 7 s (bands at 3 k-points) and 24 s (bands at 50 k-points) on 4 vCPUs.", "Together these used 3.5 vCPU-minutes."]}}